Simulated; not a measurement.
{"formula": "Cs2AuIF8", "space_group": "Immm", "property": "orbital make-up of the electronic states", "method": {"name": "r²SCAN, with Löwdin's projections of the states", "program": "our DFT code", "known_error": "In our tests on 61 crystals, our DFT code and VASP agreed within 0.05 eV on a centre and 1 point on a share nine times in ten, but another choice of orbitals often changes a share by 10 to 60% of itself, and typically moves a centre by 0.1 eV, or by 0.3 for an early metal's d and 0.7 for a metal's p."}, "notes": ["Our DFT code projects the states on free atoms' orbitals, made orthogonal by Löwdin's method, and our own script averages over energy, so counts and shares are approximate.", "A shell's centre is the mean energy of the middle 80% of its filled states, over all its element's atoms, and its marks are the means around their 10% and 90% points. Its count includes its share of the bonds, so a formally empty shell has one too.", "What a shell has below the lowest energy that is counted, as in the 2s bands of N, O and F, is left out, so its count can be short.", "Energies are from the valence-band top, and states are counted down to −12 eV, or −17 for Cs 5p. A shell may have gaps between its marks, so its centre is a mean and needn't be a level. Weight in a distant band can pull a mark far out, and the centre too.", "The shares of the highest filled and the lowest empty state are means over any states that are degenerate with them. Those within 0.3 eV can differ, since a flatter band nearby can outweigh that state.", "The rest of the states lies in shells that aren't named, such as most elements' outer s, or in no orbital, as between the atoms. Most metals' empty p shells aren't projected on, so their neighbours' counts and shares take in part of that weight.", "The empty d shell of Cs isn't projected on, so the other atoms' shares take in part of that weight.", "These states are calculated without spin–orbit coupling, which would split Au 5d, Cs 5p and I 5p.", "The remaining notes are on the crystal's structure and ground state.", "In our tests on compounds of Rh, Ir, Pd, Pt or Au with oxygen or a halogen, the gap in r²SCAN was typically 30 to 50% narrower than HSE06's, which may itself be too wide."], "values": {"filled_shells": {"Cs 5p": {"electrons_per_atom": 6.0, "centre_eV": -6.25, "lower_mark_eV": -6.8, "upper_mark_eV": -4.9}, "Au 5d": {"electrons_per_atom": 8.6, "centre_eV": -3.72, "lower_mark_eV": -6.7, "upper_mark_eV": -1.4}, "I 5p": {"electrons_per_atom": 3.0, "centre_eV": -3.07, "lower_mark_eV": -6.6, "upper_mark_eV": 0.0}, "F 2p": {"electrons_per_atom": 5.6, "centre_eV": -3.65, "lower_mark_eV": -6.2, "upper_mark_eV": -1.9}}, "shares_within_0.3_eV_of_the_valence_band_top_percent": {"I 5p": 67, "F 2p": 31, "Au 5d": 1, "the rest": 1}, "shares_within_0.3_eV_of_the_conduction_band_bottom_percent": {"Au 5d": 49, "F 2p": 46, "the rest": 5}, "shares_of_the_highest_filled_state_percent": {"I 5p": 68, "F 2p": 31, "Au 5d": 1, "the rest": 1}, "shares_of_the_lowest_empty_state_percent": {"Au 5d": 50, "F 2p": 46, "the rest": 4}}, "structure": {"cell": {"a": 5.382, "b": 6.88, "c": 12.72}, "sites": [["Cs", "4i", 0, 0, 0.2188], ["Au", "2b", 0, 0.5, 0.5], ["I", "2d", 0.5, 0, 0.5], ["F", "4g", 0, 0.2043, 0], ["F", "4j", 0.5, 0, 0.339], ["F", "8l", 0, 0.3059, 0.3897]], "relaxed_in": "r²SCAN", "starting_structure": "a calculated one, made by putting other elements into a structure from the Materials Project or the Crystallography Open Database and relaxing it with the learned potential PET-OMat"}, "ground_state": {"method": "r²SCAN", "program": "our DFT code", "energy_above_hull_meV_per_atom": 21, "magnetic_order": "none"}, "notes_on_the_results": {"notes": ["The highest energy at which Cs 5p holds most of the states is −5.82 eV, with no empty range between that and the next filled states."]}, "run_times": {"this_property": ["Our DFT code, r²SCAN single point with density of states (12 atoms, 5×5×5 k-mesh, 11×11×11 k-mesh for the density of states): 31 s on 16 vCPUs (Intel Xeon)."]}}